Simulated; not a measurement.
{"formula": "Ag2In2SeS3", "space_group": "C2", "property": "point defect", "of": {"defect": "S vacancy", "site": ["S", "2b", 0, 0.2502, 0.5]}, "method": {"name": "HSE06 supercell at one k-point, with the atoms held where r²SCAN+rVV10 left them after a search in PBEsol, and corrected for its size", "program": "VASP 6.6.1, with our DFT code for the band gap and the permittivities, and pydefect 0.10.1 for the correction", "known_error": "Seven anion vacancies' levels were 0.5 eV from measured ones on average."}, "notes": ["Charges from +2 to −2 were calculated, in a supercell of 48 atoms whose images lie 10.9 Å apart. There, at one mean-value k-point, away from Γ, VASP relaxed 14 defect structures with PBEsol, and then, with r²SCAN+rVV10, the best at each charge that the defect held. A relaxation stops, often at its first step in the second functional, once it is predicted to gain under 4 meV more in the first or 8 meV in the second, and that gain is counted. One that runs out of steps may have up to 50 meV left. The size correction (after Kumagai and Oba) uses a static permittivity of 9.8 to 10.5 by axis. Of two sites it is on the one that is lowest at a charge of +2, by 0.07 eV in PBEsol. Its other charges were started only there, and on another site its levels may differ.", "The remaining notes are on the crystal's structure and ground state.", "r²SCAN+rVV10 puts Cu's and Ag's filled d levels too high, so such a compound's gap is typically 0.6 to 1.1 eV too narrow, and can close."], "structure": {"cell": {"a": 12.827, "b": 5.879, "c": 5.974, "beta": 117.4}, "sites": [["Ag", "4c", 0.1346, 0, 0.8647], ["In", "4c", 0.1251, 0.4866, 0.377], ["Se", "2a", 0, 0.7459, 0], ["S", "2b", 0, 0.2502, 0.5], ["S", "4c", 0.2479, 0.2338, 0.2631]], "relaxed_in": "r²SCAN+rVV10", "starting_structure": "a calculated one from the Open Quantum Materials Database"}, "values": {"host_band_gap_eV": 1.34, "stable_charges": [2, 0], "further_charges_may_be_stable": true, "transition_levels": [{"charges": "+2/0", "above_valence_band_eV": 0.37, "below_conduction_band_eV": 0.97}]}, "ground_state": {"method": "r²SCAN+rVV10", "program": "our DFT code", "energy_above_hull_meV_per_atom": 7, "magnetic_order": "none"}, "notes_on_the_results": {"notes": ["VASP then ran HSE06 on four of the defect's structures and on the perfect cell, with the atoms held. Those are the states that were stable in r²SCAN or might become so, and the hybrid hasn't tested any other charge. The valence-band top is the perfect cell's highest level, moved by r²SCAN's step from its k-point to the true top, and the gap of 1.3 eV is HSE06's by our DFT code.", "As the Fermi level rises through the gap, the defect's charge goes from +2 to 0. (+2/0) lies 0.37 eV above the valence-band top and 0.97 eV below the conduction-band bottom. It takes more than one electron at once, and there the charge +1 lies at most 0.37 eV higher (which is what a free hole adds to the charge of 0), so the size of any negative U isn't known. No negative state was found to be stable in the gap (though the crossing (0/−1) lies only 0.18 eV inside the conduction band).", "Counting from the valence-band top, the study from r²SCAN+rVV10's energies, in the same gap, has (+2/0) at 0.19 eV.", "At a charge of +2, its 2 nearest In (at first 2.48 Å away) move about 0.9 Å outwards, and its 2 nearest Ag (at first 2.54 Å away) move about 0.75 Å outwards. At a charge of 0, its 2 nearest In (at first 2.48 Å away) move about 0.45 Å inwards, and its 2 nearest Ag (at first 2.54 Å away) move about 0.8 Å inwards."]}, "run_times": {"this_property": ["Our DFT code, r²SCAN single point, 2 runs (8 atoms): 11 s (48 k-points) and 28 s (200 k-points) on 4 vCPUs (AMD EPYC).", "Our DFT code, r²SCAN single point with band energies (8 atoms, 128 k-points, bands at 194 k-points): 14 s on 16 vCPUs (AMD EPYC).", "Our DFT code, r²SCAN single point with band energies, 2 runs (8 atoms): 16 s (128 k-points, bands at 5 k-points) and 19 s (5×5×5 k-mesh, bands at 4 k-points) on 4 vCPUs (AMD EPYC).", "Our DFT code, HSE06 single point with band energies (8 atoms, 75 k-points, bands at 1 k-point): 1.7 min on 16 vCPUs (AMD EPYC).", "Our DFT code, r²SCAN DFPT Γ-point phonons, permittivity and Born charges with their ground state (8 atoms, 200 k-points, further k-points of its own for the field's response): 1.9 min on 16 vCPUs (AMD EPYC).", "pydefect, finite-size charge corrections, 19 runs: 1 to 3 s each on 4 vCPUs, summing to 43 s.", "Its runs, timed or not, include those on the perfect crystal, and the semilocal search for the defect's structures."]}}